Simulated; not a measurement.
{"formula": "AgScTe2O8", "space_group": "Cmmm", "property": "optical response and colour of a metal", "method": {"name": "r²SCAN", "program": "dft", "known_error": "In our tests on 21 metals, its reflectance near 633 nm missed the measured one by 4 percentage points in the median, but by 19 to 28 in copper, TiN and AuAl₂, and in an earlier test by 38 in VN."}, "notes": ["The spectrum is that of independent particles, without local fields or spin–orbit coupling. The free electrons' damping isn't calculated, but taken as 0.1 eV. The transitions between bands are smeared by 0.1 eV, and their lifetimes, which would smooth peaks and dips, are left out.", "A reflectance is a flat surface's at normal incidence, and the colour is that of its mirror reflection in daylight. They and ε are means over polarisations. The film is free-standing and has that mean ε, and the sunlight is AM1.5G. The sphere is far smaller than the wavelength, and a value for a range is a mean over photon energy. The dip is the lowest clear local minimum from 390 to 750 nm, and its place is only rough.", "The remaining notes are on the crystal's structure and ground state.", "The ground state's two gaps alone don't show whether spin–orbit coupling has inverted the bands.", "r²SCAN puts Cu's and Ag's filled d levels too high, so such a compound's gap is typically 0.8 to 1.5 eV too narrow, and can close."], "caution": "Some of these results are doubtful; see the notes after them.", "structure": {"cell": {"a": 6.76, "b": 7.192, "c": 6.22}, "sites": [["Ag", "2a", 0, 0, 0], ["Sc", "2d", 0, 0, 0.5], ["Te", "4l", 0, 0.5, 0.2509], ["O", "4i", 0, 0.3272, 0], ["O", "4j", 0, 0.3132, 0.5], ["O", "8o", 0.2244, 0, 0.2712]], "relaxed_in": "r²SCAN", "starting_structure": "a calculated one from the Alexandria database"}, "values": {"unscreened_plasma_energy_of_free_electrons_eV": null, "polarisation_of_plasmon_and_onset": "none, as they are those of the mean ε", "lowest_plasmon_eV": null, "interband_onset_eV": 0.79, "reflectance_percent": {"450 nm": 14, "550 nm": 14, "633 nm": 16, "650 nm": 16}, "permittivity_at_633_nm": {"ε1": 5.0, "ε2": 1.9}, "dip_in_reflectance": {"wavelength_nm": 520, "reflectance_percent": 13}, "interband_ε2": {"0.5 eV": 0.66, "0.75 eV": 0.81, "1 eV": 2.2, "1.25 eV": 3.4, "1.5 eV": 3.1, "2 eV": 2.2, "3 eV": 1.4, "5 eV": 1.9}, "colour_CIELAB": {"L*": 45, "a*": 4, "b*": 1, "C*": 4}, "sunlight_absorbed_by_an_opaque_piece_percent": 82, "daylight_through_a_10_nm_film_percent": 80, "width_of_hyperbolic_range_eV": 0.0, "absorption_of_a_small_sphere_in_water_um2_per_um3": {"400 to 700 nm": 5.8, "700 to 1350 nm": 4.8}, "mean_interband_ε2_from_800_to_2500_nm": 2.1}, "ground_state": {"method": "r²SCAN", "program": "dft", "energy_above_hull_meV_per_atom": 97, "magnetic_order": "none"}, "notes_on_the_results": {"notes": ["In this method it is a semimetal, whose few free carriers depend on how the Fermi level is smeared. Their plasma energy comes out about 0.3 eV (0.3 along a, 0.2 along b and 0.3 along c), which is too rough to count as a value, and the plasmon gets none either.", "Up to 8 eV, the mean ε₂ of the transitions between bands has 5 peaks, of which the lowest in energy and the most prominent are 3.7 at 1.4 eV, 2.6 at 2.1 eV, 2.9 at 3.4 eV and 4.3 at 7.0 eV. It first reaches 1 at 0.79 eV.", "At 633 nm, by axis, ε is 8.0 + 3.2i along a, 2.1 + 1.4i along b and 5.0 + 0.97i along c. Depending on the polarisation, it reflects 25% along a, 7% along b and 15% along c, a contrast of 18 points.", "Between 0.5 and 5 eV, a small sphere of it in water absorbs with its most prominent peak at 3.60 eV, where its cross-section for each volume is 17 μm² per μm³ and ε is 2.3 + 3.6i for the polarisation that absorbs most. The sphere's plasmon needs ε₁ near −3.5 and a small ε₂."]}, "run_times": {"this_property": ["r²SCAN single point with independent-particle optics (12 atoms, 392 k-points, 196-point k-mesh for the optics, 110 bands, k·p interpolation between the k-points): 79 s on 4 vCPUs (AMD EPYC)."]}}